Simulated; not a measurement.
{"formula": "LiZnAsO4", "space_group": "R3", "property": "relaxed structure and formation energy", "method": {"name": "r²SCAN", "program": "dft", "known_error": "On oxides and halides in our tests, it missed measured formation enthalpies by 0.07 eV per atom and volumes by 1% on average. Its competing phases and elements may have used any of our builds. Put on one zero, their energies agreed within 0.13 meV per atom in nine of ten, but about one magnetic run in fifty ended in another state."}, "notes": ["A learned potential took the relaxation's first steps, and DFT finished it. No distortion of lower symmetry was looked for, except any that an order of spins or orbitals brings, so the crystal may be unstable against one.", "The hull is built from a list of measured and predicted phases of these elements, in the same method. Most of those were relaxed by a learned potential and then loosely by DFT, which in a few left the potential's cell as it was.", "A label such as Li1 counts that element's sites, in the structure's order.", "The formation energy is relative to bcc Li, hcp Zn, black As (not its usual form) and O₂ molecules.", "Our list of phases has no other structure of this formula, so none was compared.", "The gap in r²SCAN is typically 20 to 30% too narrow, by our tests."], "structure": {"cell": {"a": 14.057, "c": 9.365}, "sites": [["Li", "9b", 0.0174, 0.2081, 0], ["Li", "9b", 0.1422, 0.6886, 0.1654], ["Zn", "9b", 0.0211, 0.2138, 0.331], ["Zn", "9b", 0.1416, 0.686, 0.4968], ["As", "9b", 0.0166, 0.2137, 0.6663], ["As", "9b", 0.1369, 0.6832, 0.8326], ["O", "9b", 0.0054, 0.3277, 0.6658], ["O", "9b", 0.01, 0.6677, 0.8353], ["O", "9b", 0.0801, 0.2072, 0.8155], ["O", "9b", 0.0837, 0.2102, 0.5178], ["O", "9b", 0.1016, 0.2125, 0.1642], ["O", "9b", 0.2052, 0.7486, 0.6825], ["O", "9b", 0.2076, 0.7506, 0.9804], ["O", "9b", 0.2169, 0.1127, 0.6644]], "relaxed_in": "r²SCAN", "before_relaxation": {"source": "a calculated one from the Materials Project", "space_group": "R3", "cell": {"a": 14.331, "c": 9.551}, "sites": [["Li", "9b", 0.0164, 0.2087, 0], ["Li", "9b", 0.1414, 0.6877, 0.165], ["Zn", "9b", 0.0214, 0.2132, 0.3312], ["Zn", "9b", 0.1407, 0.683, 0.4976], ["As", "9b", 0.0139, 0.2113, 0.666], ["As", "9b", 0.1374, 0.6831, 0.8322], ["O", "9b", 0.0035, 0.3258, 0.6642], ["O", "9b", 0.0108, 0.6687, 0.8345], ["O", "9b", 0.0779, 0.2063, 0.8156], ["O", "9b", 0.0807, 0.2066, 0.5179], ["O", "9b", 0.1017, 0.2133, 0.1643], ["O", "9b", 0.2056, 0.7472, 0.6814], ["O", "9b", 0.2081, 0.7503, 0.98], ["O", "9b", 0.2171, 0.1153, 0.6656]]}}, "values": {"formation_energy_eV_per_atom": -1.77, "energy_above_hull_meV_per_atom": 0, "cohesive_energy_eV_per_atom": 4.24, "band_gap_eV": 3.86, "gap_is_direct": true, "least_direct_gap_eV": 3.86, "density_g_per_cm3": 3.94, "volume_Å3_per_atom": 12.72, "magnetic_order": "none", "dimensions_of_bonding": 3, "is_polar": true, "nearest_neighbours_Å": {"As–O": 1.69, "Li–O": 1.92, "Zn–O": 1.93}, "neighbours": {"Li1 and Li2": "4 O at 1.92 to 1.97 Å [LiO₄ tetrahedron, angles 102 to 117°]", "Zn1 and Zn2": "4 O at 1.93 to 1.97 Å [ZnO₄ tetrahedron, angles 104 to 116°]", "As1 and As2": "4 O at 1.69 to 1.70 Å [AsO₄ tetrahedron]", "O1, O2, O3, O4, O5, O6, O7 and O8": "1 As at 1.69 to 1.70 Å, 1 Li at 1.92 to 1.97 Å and 1 Zn at 1.93 to 1.97 Å"}, "shortest_distances_of_other_pairs_Å": {"Li–Zn": 3.1}, "lowest_mixture_of_other_formulas": [{"formula": "Zn3(AsO4)2", "space_group": "P2_1/c", "share_of_atoms": 0.619, "formation_energy_eV_per_atom": -1.529, "structure_is_from": "the Materials Project"}, {"formula": "Li3AsO4", "space_group": "Pmn2_1", "share_of_atoms": 0.381, "formation_energy_eV_per_atom": -2.087, "structure_is_from": "the Materials Project"}], "energy_above_that_mixture_meV_per_atom": -28}, "notes_on_the_results": {"notes": ["Through its 4 O, each Li shares corners with 4 Zn and 4 As. Through its 4 O, each Zn shares corners with 4 Li and 4 As. Through its 4 O, each As shares corners with 4 Li and 4 Zn.", "The relaxed crystal is itself among the listed phases, one from the Materials Project, and the Materials Project or the COD lists a sample in its space group.", "No moments survive from a start with parallel spins.", "The band gap is direct, at Γ."]}, "run_times": {"relaxation_and_ground_state": ["The learned potential PET-MAD, first guess at the structure, which DFT may not use (42 atoms): 18 s on 4 vCPUs (AMD EPYC).", "r²SCAN single point, 2 runs (42 atoms): 16 s (3×3×3 k-mesh, spin-polarised) and 21 s (80 k-points) on 16 vCPUs (AMD EPYC).", "r²SCAN relaxation (42 atoms, 3×3×3 k-mesh, 5 steps): 16 s on 16 vCPUs (AMD EPYC).", "r²SCAN single point with band energies, 2 runs (42 atoms, 3×3×3 k-mesh): 11 s (bands at 3 k-points) and 27 s (bands at 47 k-points) on 16 vCPUs (AMD EPYC).", "Together these used 25 vCPU-minutes."]}}